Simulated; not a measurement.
{"formula": "ZnInGaO4", "space_group": "R3m", "property": "point defect", "of": {"defect": "Cr on Ga's site"}, "method": {"name": "r²SCAN supercell at one k-point, searched from several starting structures in PBEsol, corrected for its size, and set against HSE06's band edges", "program": "VASP 6.6.1, with our DFT code for the band edges and the permittivity, and pydefect 0.10.1 for the correction", "known_error": "Twenty-nine levels of Ti to Cu, nearly all in tetrahedral semiconductors, were 0.2 eV from measured ones on average, but both in gaps of over 3.5 eV were 0.8 too high; formation energies were 0.5 eV off for Schottky and Frenkel pairs, nearly all in halides, and a like calculation of neutral oxygen vacancies was 0.8 eV off. This method failed a later check on 3d metals on a host atom's site, though it would have passed without the cases in Ge. It missed 8 of 35 measured levels, and we allowed at most a fifth. With each missed one put at a band edge, it was off by 19% of the gap on average, and a guess of mid-gap by 23%. That leaves out 10 more, which it hadn't been run for. Of the 19 in hosts other than Ge it missed 1, and was off by 10%, against that guess's 24%."}, "notes": ["Charges from +3 to −1 were calculated, in a supercell of 63 atoms whose images lie 9.9 Å apart. There, at one mean-value k-point, away from Γ, VASP relaxed 38 defect structures with PBEsol, and then, with r²SCAN, the best at each charge that the defect held. A relaxation stops, often at its first step in the second functional, once it is predicted to gain under 4 meV more in the first or 8 meV in the second, and that gain is counted. One that runs out of steps may have up to 50 meV left. The size correction (after Kumagai and Oba) uses a static permittivity of 9.4 to 13.0 by axis.", "The remaining notes are on the crystal's structure and ground state.", "The gap of an oxide of Zn, Cd, In or tetravalent Sn in r²SCAN is often half the real one."], "caution": "Some of these results are doubtful; see the notes after them.", "values": {"host_band_gap_eV": 3.01, "stable_charges": [3, 2, 1, 0], "transition_levels": [{"charges": "+3/+2", "above_valence_band_eV": 0.26, "below_conduction_band_eV": 2.75}, {"charges": "+2/+1", "above_valence_band_eV": 0.82, "below_conduction_band_eV": 2.19}, {"charges": "+1/0", "above_valence_band_eV": 1.96, "below_conduction_band_eV": 1.05}], "formation_energy_with_fermi_level_at_valence_band_top_eV": {"+3": -2.01, "+2": -1.75, "+1": -0.94, "0": 1.02, "-1": 4.66}, "formation_energy_with_fermi_level_in_mid_gap_eV": 0.57, "growth_for_these_energies": {"favours_the_defect": "most", "chemical_potentials_from_elements_at_0_K_eV": {"Cr": -1.71, "Ga": -0.78}, "in_equilibrium_with": ["the phases into which the crystal would decompose, in its place", "solid ZnGa₂O₄ from the Materials Project", "solid ZnCr₂O₄ from the Materials Project"]}, "unpaired_electrons": {"+3": 0, "+2": 1, "+1": 2, "0": 3}, "capture_of_a_carrier": {"charge_before": 0, "captures": "hole", "zero_phonon_line_eV": 1.96, "relaxation_energy_eV": 0.96, "mean_phonon_energy_meV": 67, "huang_rhys_factor": 14.4, "classical_barrier_to_nonradiative_capture_eV": 0.26, "emission_peak_if_radiative_eV": 1.0, "emission_width_at_300_K_eV": 0.64}}, "structure": {"cell": {"a": 3.311, "c": 25.764}, "sites": [["Zn", "3a", 0, 0, 0], ["In", "3a", 0, 0, 0.2157], ["Ga", "3a", 0, 0, 0.4316], ["O", "3a", 0, 0, 0.0977], ["O", "3a", 0, 0, 0.3553], ["O", "3a", 0, 0, 0.5074], ["O", "3a", 0, 0, 0.9235]], "relaxed_in": "r²SCAN", "starting_structure": "a calculated one from the Materials Project"}, "ground_state": {"method": "r²SCAN", "program": "our DFT code", "energy_above_hull_meV_per_atom": 22, "magnetic_order": "none"}, "notes_on_the_results": {"notes": ["Aligned by the mean electrostatic potential, HSE06's valence-band top lies 0.96 eV below r²SCAN's, and its conduction-band bottom 0.29 eV above r²SCAN's, whose gap is 1.76 eV with the supercell's settings. Unless it is said below, a deep level stays put while those edges move, so its depth changes by that edge's shift.", "With r²SCAN, VASP also ran the states that are stable or nearly so in a larger supercell, of 175 atoms whose images lie 12.8 Å apart, but not every run there finished and came to rest. So they all keep the first cell's energies.", "At a charge of +3, it has 5 O at 1.72 to 1.88 Å, where Ga had 5 O at 1.91 to 1.97 Å. At a charge of +2, with one unpaired electron and 84% of the atoms' spin on one Cr, it has 5 O at 1.72 to 1.92 Å, where Ga had 5 O at 1.91 to 1.97 Å. At a charge of +1, with two unpaired electrons and 96% of the atoms' spin on one Cr, it has 5 O at 1.81 to 1.98 Å, where Ga had 5 O at 1.91 to 1.97 Å. At a charge of 0, with three unpaired electrons and 96% of the atoms' spin on one Cr, it has 5 O at 1.92 to 1.98 Å, where Ga had 5 O at 1.91 to 1.97 Å.", "These energies put the crystal 22 meV per atom above its competing phases of other formulas, which is within the functional's error, so it is taken as level with them, which narrows the chemical potentials' range or fixes them.", "At a charge of 0 the defect can capture a hole from the valence-band top, which frees 1.96 eV. The atoms then move, by 1.7 amu^½ Å in mass-weighted distance, and give 0.96 eV to phonons, so the emission peaks at 1.00 eV. Of that relaxation, 0.31 eV is the correction for the cell's size, mostly for the ions' polarisation beyond it. The motion and its forces are only those within the cell. By the forces that set off that motion, the phonons' mean energy is 67 meV, and so the Huang–Rhys factor is 14. That makes the band 0.60 eV wide at half its height in the cold, and 0.64 eV at 300 K. The two states' parabolas cross 0.26 eV up, which is the classical barrier to capture without light. Any error in HSE06's gap passes into these energies. Stiff modes rule the phonons' mean energy, so the Huang–Rhys factor is a lower bound. This isn't the light of a transition within Cr's own d or f shells, which wasn't calculated. The hole is taken from its band's edge, though by this method it first traps itself in this crystal, by perhaps 0.25 eV, which would lower the zero-phonon line by as much. In our tests in GaN, this method's emission peaks were 0.15 to 0.9 eV too low.", "At a charge of +1 and −1 at least one starting structure didn't settle, or rearranged the whole cell, and is left out. Where Cr has a partly filled d or f shell, its levels are less sure, since r²SCAN misplaces such a shell. That near the valence-band top, and at so high a charge, (+3/+2) may not lie in the gap at all, given the error of the correction for the cell's size.", "O₂ is taken as no richer than at 1000 K and 1 bar, and all else is at 0 K. With the Fermi level less than 0.94 eV above the valence-band top its energy is below zero, so it would form until it had pushed the Fermi level back.", "The size correction reaches 1.8 eV, so the energy at a charge of +3 is less sure. The level (+3/+2) lies inside r²SCAN's own valence band, and would leave the gap if it moved with that edge to HSE06's. The level (+2/+1) lies inside r²SCAN's own valence band, and would leave the gap if it moved with that edge to HSE06's. By this method, the last hole at a charge of +3 is bound hardly more deeply, if at all, than one that traps itself in the perfect crystal, which gains perhaps 0.25 eV with its self-interaction avoided. So it may belong or pass to the host, and that charge may not be stable. Only the nearest neighbours are listed, so longer bonds may be left out. HSE06 often makes so wide a gap too narrow, by a few tenths of an eV or, in the widest, by over 2 eV, so levels may lie further from one edge or both than is given, and one just inside the true gap may be missed. The edges' error also passes into the formation energies of charged states, and of those with a shallow or localised carrier.", "The functionals r²SCAN, HSE06 and DD-RSH-CAM agree that this defect can turn positive (a donor level), but not on its charges: in r²SCAN it is stable at a charge of +3, +2, +1 and 0; in HSE06 and DD-RSH-CAM at +2, +1 and 0. A level counts here however deep it is, and needn't dope the crystal. Of the levels that can be compared, (+1/0) differs most: r²SCAN, HSE06 and DD-RSH-CAM put it 65%, 52% and 38% of the way up their gaps, and differ by 27% of the gap. These results aren't independent: each hybrid starts from r²SCAN's structures and spins and tries no other charge, and r²SCAN takes HSE06's band edges.", "Across a series of dopants on Ga's site in this crystal, r²SCAN and HSE06 agree on the trend of the levels that both give as values. Among 9 dopants, 36 pairs of those levels have the same charges and lie at least 5% of the gap apart in some functional, and both put 36 of these pairs in the same order. That leaves out any level that one of them doesn't settle, on which they may agree less. On whether a dopant can turn positive, negative, both or neither anywhere in the gap, they agree for 14 of the 14 whose stable charges both give. DD-RSH-CAM has too few of those levels to be compared."]}, "run_times": {"this_property": ["Our DFT code, r²SCAN single point (7 atoms, 121 k-points): 4 s on 4 vCPUs (AMD EPYC).", "Our DFT code, HSE06 single point with band energies (7 atoms, 121 k-points, bands at 3 k-points): 31 s on 16 vCPUs (AMD EPYC).", "Our DFT code, r²SCAN single point with band energies (7 atoms, 432 k-points, bands at 4 k-points): 5 s on 4 vCPUs (AMD EPYC).", "Our DFT code, r²SCAN DFPT Γ-point phonons, permittivity and Born charges with their ground state (7 atoms, 256 k-points, further k-points of its own for the field's response): 15 s on 16 vCPUs (AMD EPYC).", "pydefect, finite-size charge corrections, 30 runs: 1 to 3 s each on 4 vCPUs, summing to 69 s.", "Its runs, timed or not, include those on the perfect crystal, and any on an element, but not those behind its hull of competing phases."]}}